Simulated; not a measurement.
{"formula": "Hg(NO3)(OH)", "space_group": "P2_1/c", "property": "refractive index and optical absorption", "method": {"name": "r²SCAN+rVV10 by independent particles, moved to HSE06's gap, without excitons, local fields, phonons or spin–orbit coupling", "program": "dft", "known_error": "In our tests on 54 crystals with direct gaps over 1.2 eV, it missed the refractive index measured below the gap by 3% on average, while Abbe numbers were about a quarter too high, and absorption near the edge was often only half the measured."}, "notes": ["Local fields would lower the index and the absorption most for light polarised perpendicular to its chains. If p, d or f levels of Hg form a band edge, spin–orbit coupling mixes them, which can brighten a weak or forbidden transition, though not one that parity forbids, and can shrink the spread between polarisations.", "The onsets share the error of HSE06's gap. In our tests on 150 semiconductors to which it gave 1 to 4 eV, HSE06 missed the measured gap by 0.3 eV on average, and was up to about 1 eV too narrow in ionic ones.", "The remaining notes are on the crystal's structure and ground state.", "The gap in r²SCAN+rVV10 is typically 20 to 30% too narrow, by our tests."], "values": {"refractive_index_at_long_wavelengths": 1.82, "electronic_permittivity": 3.32, "refractive_index_at_589_nm": 1.86, "refractive_index_at_589_nm_by_polarisation": {"at 9° from c": 1.73, "along b": 1.9, "nearly perpendicular to the bc plane": 1.93}, "birefringence_at_long_wavelengths": 0.187, "birefringence_at_589_nm": 0.199, "abbe_number": 33, "onset_of_direct_absorption_at_1_per_μm_eV": 4.43, "onset_above_band_gap_eV": 0.65, "onset_of_direct_absorption_at_10_per_μm_eV": 5.54, "direct_absorption_at_589_nm_per_μm": 0, "efficiency_of_an_ideal_solar_cell_0.5_μm_thick_by_direct_absorption_percent": 0.0}, "structure": {"cell": {"a": 6.517, "b": 7.163, "c": 7.621, "beta": 114.42}, "sites": [["Hg", "4e", 0.004, 0.1311, 0.2725], ["N", "4e", 0.4135, 0.159, 0.0811], ["H", "4e", 0.2754, 0.6358, 0.9502], ["O", "4e", 0.1095, 0.6305, 0.9024], ["O", "4e", 0.213, 0.1049, 0.0384], ["O", "4e", 0.4266, 0.5722, 0.2977], ["O", "4e", 0.4434, 0.2005, 0.4961]], "relaxed_in": "r²SCAN+rVV10", "starting_structure": "a calculated one from the Materials Project"}, "ground_state": {"method": "r²SCAN+rVV10", "program": "dft", "energy_above_hull_meV_per_atom": 0, "magnetic_order": "none"}, "notes_on_the_results": {"notes": ["Every transition is moved up by 1.41 eV, which makes the least direct gap 3.79 eV, as in HSE06. That is also its band gap, to within 0.02 eV.", "The transition across r²SCAN+rVV10's least direct gap, at Γ, is forbidden or nearly so: its Kane energy 2|p|²/m is under 0.01 eV. The first transition at that point whose mean Kane energy is 1 eV or more lies 2.20 eV higher.", "Direct absorption that is under 1 per μm, but can still matter in a thick piece, begins at the least direct gap of 3.79 eV.", "Some polarisation reaches 1 per μm at 4.37 eV, and at 4.69 eV all of them do, a spread of 0.33 eV. The first polarisation lies nearly perpendicular to the ab plane and the last along b, 90° apart.", "Up to 11 eV, the mean ε₂, smoothed by 0.1 eV, has peaks of 5.6 at 7.0 eV and 2.0 at 10.1 eV."]}, "run_times": {"this_property": ["HSE06 single point with band energies (28 atoms, 36 k-points, bands at 7 k-points): 46 s on 16 vCPUs (AMD EPYC).", "r²SCAN+rVV10 single point with independent-particle optics, 2 runs (28 atoms, 48 k-points): 17 s (1 k-point for the optics, 38 empty bands) and 5.2 min (75 empty bands, k·p interpolation between the k-points) on 16 vCPUs (AMD EPYC).", "Together these used 1.7 vCPU-hours."]}}